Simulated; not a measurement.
{"formula": "Co3GaGe2", "space_group": "P6/mmm", "property": "surface energy and work function", "of": {"face": "(1 0 -1 1)", "termination": "half a plane of CoGa, with Ge at 0.47 Å beneath it as cut"}, "method": {"name": "r²SCAN on a slab", "program": "dft", "known_error": "In our r²SCAN tests on four faces of Fe and Ni, work functions were 0.25 to 1.0 eV too low, and Fe's mean surface energy matched measurement; other magnets' are untested."}, "notes": ["The surface stress is rough: in our test on one face of a metal, it went from 0.8 to 1.9 N/m with the mesh and the thickness.", "The moments are sizes, for each element's outermost atoms, however deep those lie. Each is within a sphere whose radius is about 0.4 of its atom's shortest bond, so a change in that bond at the face changes the value by that alone.", "The cut leaves half of one plane on each side, and a face that ends in a whole plane can have very different values.", "The slab is bare and stoichiometric. A learned potential (PET-OMat) chose its cut and starting positions, from which r²SCAN relaxed it. A reconstruction may have been missed, and no other thickness was tried.", "The remaining notes are on the crystal's structure and ground state.", "r²SCAN puts the magnetic metals Cr, Fe and Co too low in energy beside many of their compounds, so one that has been made can seem unstable, most of all where that element is among its competing phases.", "r²SCAN can give a metal moments that are too large, or that the real one lacks, and can choose the wrong order."], "caution": "Some of these results are doubtful; see the notes after them.", "values": {"surface_energy_J_per_m2": 1.82, "work_function_eV": 4.6, "tensile_surface_stress_averaged_over_directions_N_per_m": 1.0, "outer_atoms_move_out_from_slab_middle_A": {"Co": -0.09, "Ga": 0.02}, "moment_within_spheres_of_topmost_atoms_μB": {"Co": 1.6}, "their_moment_within_spheres_in_the_crystal_μB": {"Co": 0.92}}, "structure": {"cell": {"a": 4.969, "c": 3.853}, "sites": [["Co", "3f", 0.5, 0, 0], ["Ga", "1a", 0, 0, 0], ["Ge", "2d", "1/3", "2/3", 0.5]], "relaxed_in": "r²SCAN", "starting_structure": "a calculated one, made by putting other elements into a structure from the Materials Project or the Crystallography Open Database and relaxing it with the learned potential PET-OMat", "slab": {"atoms": 48, "thickness_A": 11.5, "surface_cell": {"a": 5.0, "b": 11.51, "gamma": 90.9}}}, "ground_state": {"method": "r²SCAN", "program": "dft", "energy_above_hull_meV_per_atom": 10, "magnetic_order": "antiferromagnetic"}, "notes_on_the_results": {"notes": ["Those differ slightly, which adds to the error of any difference between the runs, and can by itself fail a check.", "The slab was started in the crystal's magnetic order, and no other was tried, but the spins of some Co atoms near a face turned over.", "The cut breaks 20.9 Co–Ge (2.40 Å), 7.0 Co–Co (2.45 to 2.50 Å) and 7.0 Co–Ga (2.45 to 2.50 Å) bonds per nm², for the two new faces together.", "Another cut of this face gives 1.83 J/m², as the mean of its two sides.", "Another cut of this face gives 1.8 J/m².", "The remaining notes are on the crystal's structure and ground state.", "In its magnetic order, a distortion strains the crystal by up to 1.2% and shifts atoms by up to 0.02 Å, which is averaged out in the structure that is given."]}, "run_times": {"this_property": ["The learned potential PET-OMat, first guess at the structure, which DFT may not use (12 atoms): 7 s on 4 vCPUs (AMD EPYC).", "The learned potential PET-OMat, screening and relaxations of candidate slabs, 3 runs (at most 96 atoms): from 61 s (1 face) to 2.4 min (11 faces) on 16 vCPUs (AMD EPYC), summing to 4.5 min.", "r²SCAN relaxation in a fixed cell (24 atoms, 64 k-points, spin-polarised, cell with vacuum, 4 steps): 8.6 min on 16 vCPUs (AMD EPYC).", "r²SCAN single point, 10 runs (spin-polarised): from 29 s (12 atoms, 1,296 k-points) to 9.2 min (48 atoms, 55 k-points, cell with vacuum) on 16 vCPUs (AMD EPYC), summing to 37 min.", "r²SCAN relaxation in a fixed cell, 6 runs (spin-polarised, cell with vacuum): from 89 s (24 atoms, 64 k-points, 4 steps) to 8.7 min (48 atoms, 32 k-points, 6 steps) on 16 vCPUs (AMD EPYC), summing to 32 min.", "Together these used 22 vCPU-hours.", "These runs were for 7 cuts of its faces together."]}}